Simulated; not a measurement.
{"material": "monolayer PdS₂ on Sb(0001)", "family": "contacts to monolayer semiconductors", "design": {"channel": "PdS2", "contact": "Sb", "face": null}, "system": "monolayer PdS₂ on Sb(0001)", "channel": "PdS₂", "contact": "Sb", "contact_structure": "arsenic type", "contact_face": "(0001)", "method": "One unstrained sheet on a slab of the contact, relaxed in r²SCAN+rVV10 by our DFT code, with 0.1 eV of Gaussian smearing, from a structure that the learned potential PET-MAD had chosen and relaxed. The free sheet's HSE06 band edges, with spin–orbit shifts from r²SCAN in VASP, are placed by the electrostatic potential at the sheet's innermost atoms. The values are the cells' weighted mean.", "check_against_measurements": {"summary": "Against published spectra of 18 monolayers on clean conductors (such as those of Bruix et al.), hole barriers were 0.20 eV off (root mean square, and 0.64 at worst), and the change from one channel to another 0.13 eV off, while three monolayer transistors' electron barriers (Xing et al. and Liu et al.) were 0.16 to 0.63 eV under the calculated ones. The change from one contact to another is much less sure: in those spectra it was 0.23 eV off, no better than predicting no change (0.20), and in devices, mostly of thicker flakes that were calculated as one sheet, it was 0.34 eV off against 0.42, a gain that rests on one laboratory's series, with only 5 of 14 large calculated changes measured at half their size or more. One more measured contact gave no result, as its relaxation didn't settle. A later comparison, with one spectrum each of MoSSe, WSSe, PtTe₂, phosphorene, arsenene and PbI₂ (such as that of Sakano et al.), was worse: their hole barriers were 0.38 eV off (0.73 for phosphorene), and a change of channel 0.41 eV, against 0.73 for predicting none. Beyond those, only the dichalcogenides of Mo and W, PtSe₂, InSe and GaSe were compared. The other properties, the metallic compounds and most of the other contacts weren't.", "properties": {"electron barrier": {"bar": "missed, with an error of 0.23 eV in a change of contact in spectra, against 0.20 for predicting no change, though it met the bar in devices and, over all the spectra, for a change of channel", "least_change_taken_as_resolved": "0.45 eV"}, "hole barrier": {"bar": "missed, with an error of 0.23 eV in a change of contact in spectra, against 0.20 for predicting no change, though it met the bar in devices and, over all the spectra, for a change of channel", "least_change_taken_as_resolved": "0.45 eV"}}, "failed": {"a barrier's change between two contacts, against spectra": "an error in a change of 0.23 eV, against a bar of 0.40 and 0.20 for predicting no change, though it beat that against devices"}}, "limits": "This is an ideal, clean and static contact to an undoped sheet, unlike a metal that is evaporated straight onto one. The free sheet's edges are moved rigidly, which leaves out the contact's screening of the gap and the mixing of their states. Barriers read from transistors can be far lower. Only pure Fe, Co and Ni have spin, and no charge density wave is looked for, though a contact's free top layer can relax into one. The sheet can shift one thin slab's work function by up to about 0.3 eV.", "definitions": "The electron barrier is the sheet's conduction edge less the Fermi level, and the hole barrier the Fermi level less its valence edge. The spacing is between the two facing planes of atoms. The work of separation parts the two without letting either relax.", "free_sheet": {"structure": "pentagonal", "lattice_A": [5.407, 5.526], "ionisation_energy_eV": 6.224, "electron_affinity_eV": 3.987}, "values": {"electron_barrier_eV": 0.473, "hole_barrier_eV": 1.764, "work_function_of_slab_underside_eV": 4.411, "vacuum_level_change_on_adding_sheet_eV": 0.107, "rigid_work_of_separation_J_per_m2": 0.337, "spacing_between_outer_planes_A": 2.847}, "cells": [{"contact_thickness": "6 planes", "contact_strains": [0.0343, -0.0104], "area_A2": 149.4, "weight": 0.5, "values": {"electron_barrier_eV": 0.468, "hole_barrier_eV": 1.769, "work_function_of_slab_underside_eV": 4.404, "vacuum_level_change_on_adding_sheet_eV": 0.107, "rigid_work_of_separation_J_per_m2": 0.336, "spacing_between_outer_planes_A": 2.849}, "largest_force_eV_per_A": 0.024, "structure_from_learned_potential": {"cell_A": [[5.407, 5.526, 0.0], [-16.221, 11.052, 0.0], [0.0, 0.0, 27.304]], "symbols": ["S", "S", "Pd", "Pd", "S", "S", "S", "S", "Pd", "Pd", "S", "S", "S", "S", "Pd", "Pd", "S", "S", "S", "S", "Pd", "Pd", "S", "S", "S", "S", "Pd", "Pd", "S", "S", "Sb", "Sb", "Sb", "Sb", "Sb", "Sb", "Sb", "Sb", "Sb", "Sb", "Sb", "Sb", "Sb", "Sb", "Sb", "Sb", "Sb", "Sb", "Sb", "Sb", "Sb", "Sb", "Sb", "Sb", "Sb", "Sb", "Sb", "Sb", "Sb", "Sb", "Sb", "Sb", "Sb", "Sb", "Sb", "Sb", "Sb", "Sb", "Sb", "Sb", "Sb", "Sb", "Sb", "Sb", "Sb", "Sb", "Sb", "Sb", "Sb", "Sb", "Sb", "Sb", "Sb", "Sb"], "positions_A": [[-18.549, 21.125, 20.293], [-16.954, 23.904, 20.286], [-16.415, 21.75, 19.593], [-13.715, 24.516, 19.59], [-15.878, 25.131, 18.984], [-14.26, 22.353, 18.962], [-13.148, 15.607, 20.29], [-11.553, 18.383, 20.279], [-11.007, 16.226, 19.61], [-8.303, 18.988, 19.61], [-10.456, 19.594, 18.976], [-8.845, 16.83, 18.988], [-13.153, 21.158, 20.258], [-11.573, 23.904, 20.272], [-11.006, 21.754, 19.623], [-8.297, 24.523, 19.622], [-10.459, 25.108, 18.994], [-8.849, 22.366, 19.036], [-7.75, 10.1, 20.304], [-6.164, 12.856, 20.297], [-5.602, 10.704, 19.66], [-2.889, 13.464, 19.671], [-5.035, 14.052, 19.011], [-3.444, 11.314, 19.057], [-7.738, 15.608, 20.252], [-6.157, 18.375, 20.262], [-5.595, 16.219, 19.611], [-2.891, 18.986, 19.569], [-5.06, 19.589, 18.978], [-3.443, 16.815, 18.996], [1.3, 4.31, 16.075], [0.044, 0.034, 16.13], [-1.728, 7.401, 16.154], [-2.901, 3.089, 16.158], [-4.741, 10.45, 16.073], [-5.94, 6.148, 16.171], [-7.721, 13.541, 16.189], [-8.908, 9.232, 16.11], [-11.938, 12.298, 16.149], [-10.148, 14.137, 14.686], [-11.356, 9.843, 14.673], [3.058, 6.182, 14.625], [-14.362, 12.879, 14.635], [-5.341, 3.705, 14.687], [-1.151, 4.935, 14.655], [-8.342, 6.763, 14.639], [-4.154, 7.962, 14.649], [-7.167, 11.098, 14.635], [-12.616, 14.736, 12.338], [-13.818, 10.438, 12.338], [0.601, 6.754, 12.338], [-0.601, 2.456, 12.338], [-2.403, 9.824, 12.338], [-3.605, 5.526, 12.338], [-10.814, 7.368, 12.338], [-6.608, 8.596, 12.338], [-9.612, 11.666, 12.338], [-7.81, 13.508, 10.857], [-9.012, 9.21, 10.857], [-16.221, 11.052, 10.857], [-12.016, 12.28, 10.857], [-3.004, 3.07, 10.857], [1.202, 4.298, 10.857], [-6.008, 6.14, 10.857], [-1.802, 7.368, 10.857], [-4.806, 10.438, 10.857], [-10.213, 14.122, 8.482], [-11.415, 9.824, 8.482], [3.004, 6.14, 8.482], [-14.419, 12.894, 8.482], [-5.407, 3.684, 8.482], [-1.202, 4.912, 8.482], [-8.411, 6.754, 8.482], [-4.205, 7.982, 8.482], [-7.209, 11.052, 8.482], [-10.814, 7.368, 7.0], [-6.608, 8.596, 7.0], [-13.818, 10.438, 7.0], [-9.612, 11.666, 7.0], [-0.601, 2.456, 7.0], [-12.616, 14.736, 7.0], [-3.605, 5.526, 7.0], [0.601, 6.754, 7.0], [-2.403, 9.824, 7.0]]}, "structure_after_dft": {"cell_A": [[5.407, 5.526, 0.0], [-16.221, 11.052, 0.0], [0.0, 0.0, 27.304]], "symbols": ["S", "S", "Pd", "Pd", "S", "S", "S", "S", "Pd", "Pd", "S", "S", "S", "S", "Pd", "Pd", "S", "S", "S", "S", "Pd", "Pd", "S", "S", "S", "S", "Pd", "Pd", "S", "S", "Sb", "Sb", "Sb", "Sb", "Sb", "Sb", "Sb", "Sb", "Sb", "Sb", "Sb", "Sb", "Sb", "Sb", "Sb", "Sb", "Sb", "Sb", "Sb", "Sb", "Sb", "Sb", "Sb", "Sb", "Sb", "Sb", "Sb", "Sb", "Sb", "Sb", "Sb", "Sb", "Sb", "Sb", "Sb", "Sb", "Sb", "Sb", "Sb", "Sb", "Sb", "Sb", "Sb", "Sb", "Sb", "Sb", "Sb", "Sb", "Sb", "Sb", "Sb", "Sb", "Sb", "Sb"], "positions_A": [[-18.534, 21.124, 20.308], [-16.947, 23.91, 20.293], [-16.412, 21.755, 19.594], [-13.696, 24.524, 19.571], [-15.867, 25.136, 18.97], [-14.258, 22.358, 18.946], [-13.142, 15.609, 20.244], [-11.535, 18.388, 20.274], [-11.005, 16.236, 19.578], [-8.288, 18.996, 19.534], [-10.463, 19.6, 18.907], [-8.835, 16.824, 18.952], [-13.137, 21.168, 20.263], [-11.565, 23.902, 20.282], [-10.999, 21.767, 19.588], [-8.274, 24.538, 19.626], [-10.439, 25.12, 18.999], [-8.84, 22.399, 19.004], [-7.744, 10.112, 20.262], [-6.148, 12.864, 20.296], [-5.594, 10.718, 19.629], [-2.868, 13.476, 19.623], [-5.03, 14.052, 18.954], [-3.42, 11.319, 19.044], [-7.716, 15.624, 20.263], [-6.152, 18.378, 20.237], [-5.588, 16.229, 19.556], [-2.87, 19.006, 19.584], [-5.03, 19.605, 18.966], [-3.43, 16.85, 18.952], [1.344, 4.297, 16.042], [0.048, 0.06, 16.106], [-1.702, 7.425, 16.168], [-2.87, 3.103, 16.151], [-4.733, 10.473, 16.041], [-5.933, 6.169, 16.165], [-7.691, 13.561, 16.159], [-8.864, 9.229, 16.093], [-11.926, 12.304, 16.161], [-10.136, 14.152, 14.672], [-11.32, 9.864, 14.651], [3.072, 6.203, 14.582], [-14.327, 12.877, 14.591], [-5.316, 3.726, 14.674], [-1.122, 4.962, 14.647], [-8.319, 6.774, 14.595], [-4.124, 7.974, 14.631], [-7.154, 11.12, 14.592], [-12.616, 14.736, 12.33], [-13.818, 10.438, 12.33], [0.601, 6.754, 12.33], [-0.601, 2.456, 12.33], [-2.403, 9.824, 12.33], [-3.605, 5.526, 12.33], [-10.814, 7.368, 12.33], [-6.608, 8.596, 12.33], [-9.612, 11.666, 12.33], [-7.81, 13.508, 10.853], [-9.012, 9.21, 10.853], [-16.221, 11.052, 10.853], [-12.016, 12.28, 10.853], [-3.004, 3.07, 10.853], [1.202, 4.298, 10.853], [-6.008, 6.14, 10.853], [-1.802, 7.368, 10.853], [-4.806, 10.438, 10.853], [-10.213, 14.122, 8.559], [-11.415, 9.824, 8.559], [3.004, 6.14, 8.559], [-14.419, 12.894, 8.559], [-5.407, 3.684, 8.559], [-1.202, 4.912, 8.559], [-8.411, 6.754, 8.559], [-4.205, 7.982, 8.559], [-7.209, 11.052, 8.559], [-10.814, 7.368, 7.065], [-6.608, 8.596, 7.065], [-13.818, 10.438, 7.065], [-9.612, 11.666, 7.065], [-0.601, 2.456, 7.065], [-12.616, 14.736, 7.065], [-3.605, 5.526, 7.065], [0.601, 6.754, 7.065], [-2.403, 9.824, 7.065]]}}, {"contact_thickness": "8 planes", "contact_strains": [0.0343, -0.0104], "area_A2": 149.4, "weight": 0.5, "values": {"electron_barrier_eV": 0.478, "hole_barrier_eV": 1.759, "work_function_of_slab_underside_eV": 4.417, "vacuum_level_change_on_adding_sheet_eV": 0.107, "rigid_work_of_separation_J_per_m2": 0.339, "spacing_between_outer_planes_A": 2.845}, "largest_force_eV_per_A": 0.01, "structure_from_learned_potential": {"cell_A": [[5.407, 5.526, 0.0], [-16.221, 11.052, 0.0], [0.0, 0.0, 31.143]], "symbols": ["S", "S", "Pd", "Pd", "S", "S", "S", "S", "Pd", "Pd", "S", "S", "S", "S", "Pd", "Pd", "S", "S", "S", "S", "Pd", "Pd", "S", "S", "S", "S", "Pd", "Pd", "S", "S", "Sb", "Sb", "Sb", "Sb", "Sb", "Sb", "Sb", "Sb", "Sb", "Sb", "Sb", "Sb", "Sb", "Sb", "Sb", "Sb", "Sb", "Sb", "Sb", "Sb", "Sb", "Sb", "Sb", "Sb", "Sb", "Sb", "Sb", "Sb", "Sb", "Sb", "Sb", "Sb", "Sb", "Sb", "Sb", "Sb", "Sb", "Sb", "Sb", "Sb", "Sb", "Sb", "Sb", "Sb", "Sb", "Sb", "Sb", "Sb", "Sb", "Sb", "Sb", "Sb", "Sb", "Sb", "Sb", "Sb", "Sb", "Sb", "Sb", "Sb", "Sb", "Sb", "Sb", "Sb", "Sb", "Sb", "Sb", "Sb", "Sb", "Sb", "Sb", "Sb"], "positions_A": [[-14.343, 22.348, 24.143], [-12.751, 25.128, 24.134], [-12.21, 22.974, 23.441], [-9.51, 25.739, 23.437], [-11.674, 26.353, 22.833], [-10.055, 23.578, 22.806], [-8.943, 16.829, 24.121], [-7.346, 19.606, 24.118], [-6.801, 17.45, 23.444], [-4.098, 20.212, 23.438], [-6.254, 20.818, 22.811], [-4.64, 18.054, 22.817], [-8.948, 22.382, 24.101], [-7.368, 25.126, 24.115], [-6.801, 22.978, 23.462], [-4.092, 25.747, 23.466], [-6.254, 26.333, 22.839], [-4.646, 23.592, 22.874], [-3.549, 11.324, 24.138], [-1.959, 14.081, 24.13], [-1.398, 11.927, 23.502], [1.316, 14.686, 23.509], [-0.829, 15.273, 22.841], [0.762, 12.534, 22.903], [-3.531, 16.832, 24.081], [-1.952, 19.597, 24.088], [-1.389, 17.441, 23.435], [1.315, 20.211, 23.4], [-0.853, 20.815, 22.81], [0.764, 18.039, 22.825], [1.302, 4.319, 19.991], [0.098, 0.011, 19.909], [-1.733, 7.377, 20.008], [-2.928, 3.102, 19.986], [-4.701, 10.462, 19.943], [-5.943, 6.153, 19.91], [-7.73, 13.526, 19.981], [-8.923, 9.244, 20.022], [-11.971, 12.315, 19.965], [-10.155, 14.105, 18.465], [-11.349, 9.84, 18.515], [3.054, 6.162, 18.484], [-14.364, 12.937, 18.457], [-5.356, 3.664, 18.481], [-1.136, 4.935, 18.516], [-8.367, 6.8, 18.465], [-4.136, 7.99, 18.472], [-7.15, 11.07, 18.502], [-12.616, 14.736, 16.18], [-13.818, 10.438, 16.18], [0.601, 6.754, 16.18], [-0.601, 2.456, 16.18], [-2.403, 9.824, 16.18], [-3.605, 5.526, 16.18], [-10.814, 7.368, 16.18], [-6.608, 8.596, 16.18], [-9.612, 11.666, 16.18], [-7.81, 13.508, 14.702], [-9.012, 9.21, 14.702], [-16.221, 11.052, 14.702], [-12.016, 12.28, 14.702], [-3.004, 3.07, 14.702], [1.202, 4.298, 14.702], [-6.008, 6.14, 14.702], [-1.802, 7.368, 14.702], [-4.806, 10.438, 14.702], [-10.213, 14.122, 12.31], [-11.415, 9.824, 12.31], [3.004, 6.14, 12.31], [-14.419, 12.894, 12.31], [-5.407, 3.684, 12.31], [-1.202, 4.912, 12.31], [-8.411, 6.754, 12.31], [-4.205, 7.982, 12.31], [-7.209, 11.052, 12.31], [-10.814, 7.368, 10.831], [-6.608, 8.596, 10.831], [-13.818, 10.438, 10.831], [-9.612, 11.666, 10.831], [-0.601, 2.456, 10.831], [-12.616, 14.736, 10.831], [-3.605, 5.526, 10.831], [0.601, 6.754, 10.831], [-2.403, 9.824, 10.831], [-7.81, 13.508, 8.484], [-9.012, 9.21, 8.484], [-16.221, 11.052, 8.484], [-12.016, 12.28, 8.484], [-3.004, 3.07, 8.484], [1.202, 4.298, 8.484], [-6.008, 6.14, 8.484], [-1.802, 7.368, 8.484], [-4.806, 10.438, 8.484], [-8.411, 6.754, 7.0], [-4.205, 7.982, 7.0], [-11.415, 9.824, 7.0], [-7.209, 11.052, 7.0], [-14.419, 12.894, 7.0], [-10.213, 14.122, 7.0], [-1.202, 4.912, 7.0], [3.004, 6.14, 7.0], [-5.407, 3.684, 7.0]]}, "structure_after_dft": {"cell_A": [[5.407, 5.526, 0.0], [-16.221, 11.052, 0.0], [0.0, 0.0, 31.143]], "symbols": ["S", "S", "Pd", "Pd", "S", "S", "S", "S", "Pd", "Pd", "S", "S", "S", "S", "Pd", "Pd", "S", "S", "S", "S", "Pd", "Pd", "S", "S", "S", "S", "Pd", "Pd", "S", "S", "Sb", "Sb", "Sb", "Sb", "Sb", "Sb", "Sb", "Sb", "Sb", "Sb", "Sb", "Sb", "Sb", "Sb", "Sb", "Sb", "Sb", "Sb", "Sb", "Sb", "Sb", "Sb", "Sb", "Sb", "Sb", "Sb", "Sb", "Sb", "Sb", "Sb", "Sb", "Sb", "Sb", "Sb", "Sb", "Sb", "Sb", "Sb", "Sb", "Sb", "Sb", "Sb", "Sb", "Sb", "Sb", "Sb", "Sb", "Sb", "Sb", "Sb", "Sb", "Sb", "Sb", "Sb", "Sb", "Sb", "Sb", "Sb", "Sb", "Sb", "Sb", "Sb", "Sb", "Sb", "Sb", "Sb", "Sb", "Sb", "Sb", "Sb", "Sb", "Sb"], "positions_A": [[-14.325, 22.35, 24.118], [-12.74, 25.138, 24.1], [-12.203, 22.981, 23.405], [-9.486, 25.749, 23.38], [-11.656, 26.36, 22.779], [-10.049, 23.584, 22.756], [-8.935, 16.834, 24.038], [-7.324, 19.614, 24.075], [-6.798, 17.462, 23.377], [-4.081, 20.222, 23.323], [-6.256, 20.826, 22.7], [-4.631, 18.049, 22.745], [-8.925, 22.392, 24.067], [-7.354, 25.126, 24.086], [-6.788, 22.993, 23.384], [-4.064, 25.764, 23.431], [-6.228, 26.349, 22.808], [-4.63, 23.627, 22.799], [-3.538, 11.338, 24.06], [-1.942, 14.09, 24.092], [-1.386, 11.943, 23.432], [1.34, 14.701, 23.424], [-0.821, 15.277, 22.752], [0.79, 12.542, 22.851], [-3.509, 16.85, 24.053], [-1.946, 19.604, 24.026], [-1.38, 17.455, 23.348], [1.337, 20.232, 23.376], [-0.823, 20.833, 22.759], [0.778, 18.075, 22.749], [1.334, 4.331, 19.95], [0.145, -0.004, 19.845], [-1.729, 7.397, 19.97], [-2.902, 3.126, 19.976], [-4.656, 10.456, 19.899], [-5.934, 6.175, 19.85], [-7.72, 13.529, 19.962], [-8.891, 9.262, 19.965], [-11.967, 12.34, 19.905], [-10.121, 14.102, 18.392], [-11.336, 9.851, 18.476], [3.084, 6.19, 18.454], [-14.352, 12.956, 18.384], [-5.326, 3.675, 18.44], [-1.113, 4.954, 18.48], [-8.354, 6.821, 18.398], [-4.114, 8.0, 18.401], [-7.112, 11.089, 18.457], [-12.616, 14.736, 16.137], [-13.818, 10.438, 16.137], [0.601, 6.754, 16.137], [-0.601, 2.456, 16.137], [-2.403, 9.824, 16.137], [-3.605, 5.526, 16.137], [-10.814, 7.368, 16.137], [-6.608, 8.596, 16.137], [-9.612, 11.666, 16.137], [-7.81, 13.508, 14.654], [-9.012, 9.21, 14.654], [-16.221, 11.052, 14.654], [-12.016, 12.28, 14.654], [-3.004, 3.07, 14.654], [1.202, 4.298, 14.654], [-6.008, 6.14, 14.654], [-1.802, 7.368, 14.654], [-4.806, 10.438, 14.654], [-10.213, 14.122, 12.39], [-11.415, 9.824, 12.39], [3.004, 6.14, 12.39], [-14.419, 12.894, 12.39], [-5.407, 3.684, 12.39], [-1.202, 4.912, 12.39], [-8.411, 6.754, 12.39], [-4.205, 7.982, 12.39], [-7.209, 11.052, 12.39], [-10.814, 7.368, 10.909], [-6.608, 8.596, 10.909], [-13.818, 10.438, 10.909], [-9.612, 11.666, 10.909], [-0.601, 2.456, 10.909], [-12.616, 14.736, 10.909], [-3.605, 5.526, 10.909], [0.601, 6.754, 10.909], [-2.403, 9.824, 10.909], [-7.81, 13.508, 8.614], [-9.012, 9.21, 8.614], [-16.221, 11.052, 8.614], [-12.016, 12.28, 8.614], [-3.004, 3.07, 8.614], [1.202, 4.298, 8.614], [-6.008, 6.14, 8.614], [-1.802, 7.368, 8.614], [-4.806, 10.438, 8.614], [-8.411, 6.754, 7.119], [-4.205, 7.982, 7.119], [-11.415, 9.824, 7.119], [-7.209, 11.052, 7.119], [-14.419, 12.894, 7.119], [-10.213, 14.122, 7.119], [-1.202, 4.912, 7.119], [3.004, 6.14, 7.119], [-5.407, 3.684, 7.119]]}}], "run_times": ["starting structure from the learned potential PET-MAD, 2 runs (84 to 102 atoms): 43 to 67 s each on 16 vCPUs (AMD EPYC).", "r²SCAN+rVV10 relaxation in our DFT code (84 atoms): 802 s on 16 vCPUs (AMD EPYC).", "r²SCAN+rVV10 single point in our DFT code, 2 runs (84 to 102 atoms): 160 to 169 s each on 60 vCPUs (AMD EPYC, Intel Xeon).", "r²SCAN+rVV10 single points on the whole and its two parts in our DFT code (84 atoms): 306 s on 16 vCPUs (Intel Xeon).", "r²SCAN+rVV10 relaxation in our DFT code (102 atoms): 625 s on 60 vCPUs (AMD EPYC).", "r²SCAN+rVV10 single points on the whole and its two parts in our DFT code (102 atoms): 231 s on 60 vCPUs (Intel Xeon)."]}